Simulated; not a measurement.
{"reaction": "YCl2(OtBu) → YCl2 + OtBu", "what": "Loss of OtBu from (tert-butoxo)dichloroyttrium as a radical, in the gas", "ligands": {"OtBu": "tert-butoxo"}, "about": "Each species is calculated as one uncharged molecule in vacuum, in its lowest form found, whatever its form in a real solid, liquid or vapour. Molecules are chosen to fill series, and some have never been made.", "series": ["Loss of OtBu from MCl2(OtBu) as a radical, in the gas", "Loss of X from YCl2X as a radical, in the gas", "Loss of OtBu from Y(OtBu)Z2 as a radical, in the gas"], "method": {"program": "The DFT code, in Gaussian basis sets, with all electrons and scalar relativity (X2C).", "structures": "Shapes, conformers and spins were searched with the learned potential OrbMol-v2. The lowest few of each spin were then relaxed in PBE0-D3(BJ), which also gave the harmonic vibrations. That used x2c-TZVPPall on C and H, and the energies' basis on other atoms.", "energies": "Single points on those structures, each with a search for lower electronic states, in x2c-TZVPPall (quadruple zeta from K on) with added diffuse functions, and with no counterpoise correction. Open shells are unrestricted, and so is a singlet where that lowers it. Each species has the spin that is lowest in ωB97M-V, which is the main method. ωB97M(2) is a double hybrid. Its second-order term can fail badly for a partly filled d shell, above all in the first row.", "CCSD(T)": "On restricted Hartree–Fock orbitals, in x2c-TZVPPall, plus MP2's change on going to x2c-QZVPPall with added diffuse functions. Hf to Hg instead have cc-pwCVTZ-PP and cc-pwCVQZ-PP, with core potentials. The valence is correlated, with any shells just under it, and the rest is frozen. It isn't extrapolated to a complete basis.", "thermal_terms": "An ideal gas at 1 bar, of rigid rotors with PBE0-D3(BJ)'s unscaled harmonic vibrations. The entropy of modes under about 100 cm⁻¹ is damped by Grimme's formula. Only one conformer counts, so entropies and free energies of floppy molecules are rough. All the methods share these terms, and the spin–orbit shift.", "charges_and_bond_orders": "Intrinsic charges and spin populations come from the DFT code's own form of intrinsic atomic orbitals, and bond orders are Wiberg–Mayer indices in similar orbitals.", "spin_orbit_coupling": "Its shift is that of self-consistent two-component PBE0, in a triple-zeta basis with spin–orbit core potentials on heavy atoms. A light degenerate radical has its first-order lowering instead, and a free F, Cl or Br atom has its hydride's shift plus that lowering (an atom's from the DFT code's built-in PBE atom)."}, "check_against_measurements": "This reaction counts as unchecked, as the check had too few cases like it. On 30 measured transition metals' bond enthalpies (nearly all to F, Cl or methyl, and none of them to Zr or Hf), ωB97M-V is off by a mean of 18 kJ/mol (4.8%), and passes the marks that were set beforehand.", "check_of_the_search": "Of 139 random reactions that were searched again, with 2.5 times the effort and other random starts, 0 of 263 species and 2 of 32 saddles came out over 4 kJ/mol lower. The largest fall in a barrier was 41 kJ/mol (13%). The reaction enthalpies moved by a mean of 0.1 kJ/mol (0.04%). That leaves out 1 whose repeat hadn't ended.", "products_less_reactants": {"enthalpy_at_298_K_kJ_per_mol": {"ωB97M-V": 501.9, "PBE0-D3(BJ)": 480.7, "r²SCAN-D4": 479.6, "ωB97M(2)": 498.6, "CCSD(T)": 509.0}, "agreement": "The 5 values agree on its sign. They span 29 kJ/mol, or 6% of ωB97M-V's.", "its_parts_kJ_per_mol": {"ωB97M-V electronic energy": 511.0, "spin–orbit shift": -0.8, "PBE0-D3(BJ) zero-point energy": -7.9, "heating to 298 K": -0.5}, "PBE0-D3(BJ)_entropy_at_298_K_J_per_mol_K": 164, "ωB97M-V_Gibbs_energy_at_1_bar_kJ_per_mol": {"298 K": 453, "500 K": 417, "700 K": 380}, "D3(BJ)_dispersion's_part_of_PBE0's_value_kJ_per_mol": 8.3}, "the_broken_bond_in_PBE0-D3(BJ)": {"ligand": "OtBu", "distances_Å": {"Y–O": 1.965}, "bond_order": 1.05, "relaxed_force_constant_N_per_m": 351, "ligand's_intrinsic_charge_e": -0.36, "ligand's_Bader_charge_e": -0.67, "electronic_energy_to_part_the_unrelaxed_fragments_kJ_per_mol": 497, "their_relaxation_afterwards_kJ_per_mol": {"the rest": -3, "the ligand": -6}}, "ceilings_on_the_rate": {"method": "A rough ceiling, as no path was searched: the equilibrium constant, times the rate at which the two products would rejoin if every collision of hard spheres 5 Å across did so, and at most kT/h. A barrier to rejoining, a change of spin or the need to line up makes the real rate lower, perhaps by powers of ten. It's the forward rate alone, in the high-pressure limit, so a small molecule at a reactor's pressure can be far slower, and a surface far faster. The rates aren't checked against measurements, and an error of 10 kJ/mol changes one 8-fold at 300 °C. The methods share their entropies, whose error can be tenfold too, and isn't in the spread.", "200 °C": {"log10_of_the_rate_per_s": {"ωB97M-V": -36.8, "PBE0-D3(BJ)": -34.5, "r²SCAN-D4": -34.3, "ωB97M(2)": -36.4, "CCSD(T)": -37.6}, "spread_across_methods_in_powers_of_ten": 3.3, "in_ωB97M-V": {"set_by": "the products' parting", "ΔH_kJ_per_mol": 500, "log10_of_the_prefactor_of_exp(−ΔH/RT)_per_s": 18.4}}, "300 °C": {"log10_of_the_rate_per_s": {"ωB97M-V": -27.1, "PBE0-D3(BJ)": -25.1, "r²SCAN-D4": -25.0, "ωB97M(2)": -26.8, "CCSD(T)": -27.7}, "spread_across_methods_in_powers_of_ten": 2.7, "in_ωB97M-V": {"set_by": "the products' parting", "ΔH_kJ_per_mol": 499, "log10_of_the_prefactor_of_exp(−ΔH/RT)_per_s": 18.4}}, "400 °C": {"log10_of_the_rate_per_s": {"ωB97M-V": -20.2, "PBE0-D3(BJ)": -18.6, "r²SCAN-D4": -18.5, "ωB97M(2)": -20.0, "CCSD(T)": -20.8}, "spread_across_methods_in_powers_of_ten": 2.3, "in_ωB97M-V": {"set_by": "the products' parting", "ΔH_kJ_per_mol": 497, "log10_of_the_prefactor_of_exp(−ΔH/RT)_per_s": 18.4}}}, "species": [{"species": "YCl2(OtBu)", "name": "(tert-butoxo)dichloroyttrium", "formula": "C4H9Cl2OY", "spin": "singlet", "starts_relaxed": {"by the learned potential": 32, "by DFT, until clearly higher": 1}, "in_PBE0-D3(BJ)": {"bonds_to_the_centre": [{"ligand": "Cl", "count": 2, "distances_Å": {"Y–Cl": 2.467}, "bond_order": 0.85, "relaxed_force_constant_N_per_m": 174, "ligand's_intrinsic_charge_e": -0.49}, {"ligand": "OtBu", "count": 1, "distances_Å": {"Y–O": 1.965}, "bond_order": 1.05, "relaxed_force_constant_N_per_m": 351, "ligand's_intrinsic_charge_e": -0.36}], "angles_degrees": {"Cl–Y–Cl": [124], "Cl–Y–O": [118]}, "centre's_charge_e": {"intrinsic": 1.34, "Bader": 2.18}, "dipole_moment_D": 3.53, "highest_filled_level_eV": -8.22, "orbital_gap_eV": 5.98, "zero_point_energy_kJ_per_mol": 333.8, "entropy_at_298_K_J_per_mol_K": 468, "strongest_harmonic_infrared_bands_[cm⁻¹,km/mol]": [[335, 68], [370, 135], [1057, 322], [1230, 267], [3130, 77]], "atoms_Å": "Y 0.000 0.000 0.000; Cl -0.544 2.354 -0.501; Cl 0.578 -0.840 2.247; C -1.468 -2.892 -2.518; C -0.101 -2.223 -2.538; C 0.109 -1.478 -3.849; C 0.999 -3.253 -2.323; O -0.053 -1.291 -1.481; H -2.256 -2.148 -2.649; H -1.555 -3.627 -3.321; H -1.625 -3.404 -1.567; H -0.665 -0.719 -3.981; H 1.081 -0.982 -3.851; H 0.071 -2.162 -4.698; H 0.993 -4.002 -3.117; H 1.977 -2.767 -2.319; H 0.861 -3.760 -1.367"}}, {"species": "YCl2", "name": "yttrium dichloride", "formula": "Cl2Y", "spin": "doublet", "⟨S²⟩_in_ωB97M-V": 0.75, "starts_relaxed": {"by the learned potential": 8, "by DFT, until clearly higher": 3}, "in_PBE0-D3(BJ)": {"bonds_to_the_centre": [{"ligand": "Cl", "count": 2, "distances_Å": {"Y–Cl": 2.416}, "bond_order": 1.0, "relaxed_force_constant_N_per_m": 193, "ligand's_intrinsic_charge_e": -0.42}], "angles_degrees": {"Cl–Y–Cl": [125]}, "centre's_charge_e": {"intrinsic": 0.84, "Bader": 1.48}, "centre's_intrinsic_spin_population": 1.0, "dipole_moment_D": 3.05, "highest_filled_level_eV": -5.04, "orbital_gap_eV": 2.55, "zero_point_energy_kJ_per_mol": 4.7, "entropy_at_298_K_J_per_mol_K": 309, "strongest_harmonic_infrared_bands_[cm⁻¹,km/mol]": [[350, 23], [376, 106]], "atoms_Å": "Y 0.000 0.000 0.000; Cl 2.415 -0.073 0.029; Cl -1.364 0.538 -1.920"}}, {"species": "OtBu", "name": "tert-butoxyl radical", "formula": "C4H9O", "smiles": "CC(C)(C)[O]", "spin": "doublet", "⟨S²⟩_in_ωB97M-V": 0.754}], "run_times": ["search over shapes, conformers and spins, with the learned potential OrbMol-v2, 3 runs (3 to 17 atoms): 12 to 55 s each on 4 vCPUs (AMD EPYC, Intel Xeon).", "PBE0-D3(BJ) relaxations and vibrations, in the DFT code (17 atoms): 203 s on 8 vCPUs (AMD EPYC).", "single points in four functionals, with PBE0's charges and bond orders, in the DFT code (17 atoms): 164 s on 8 vCPUs (AMD EPYC).", "PBE0-D3(BJ) relaxations and vibrations, in the DFT code, 2 runs (3 to 14 atoms): 50 to 136 s each on 4 vCPUs (AMD EPYC).", "single points in four functionals, with PBE0's charges and bond orders, in the DFT code, 2 runs (3 to 14 atoms): 52 to 85 s each on 4 vCPUs (AMD EPYC).", "PBE0 single points without and with spin–orbit coupling, in the DFT code (17 atoms): 19 s on 8 vCPUs (AMD EPYC).", "CCSD(T) in a triple-zeta basis, and MP2 in a quadruple-zeta one, in the DFT code, 2 runs (14 to 17 atoms): 158 to 478 s each on 16 vCPUs (AMD EPYC).", "PBE0 single points without and with spin–orbit coupling, in the DFT code, 2 runs (3 to 14 atoms): 21 to 50 s each on 4 vCPUs (AMD EPYC).", "CCSD(T) in a triple-zeta basis, and MP2 in a quadruple-zeta one, in the DFT code (3 atoms): 43 s on 8 vCPUs (AMD EPYC).", "PBE0-D3(BJ) single points of the two unrelaxed fragments, in the DFT code (14 atoms): 18 s on 4 vCPUs (AMD EPYC)."]}